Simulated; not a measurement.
{"formula": "Nb2Ir2SnGe", "space_group": "Pm", "property": "spin–orbit splittings at the band edges", "method": {"name": "r²SCAN with spin–orbit coupling", "program": "dft", "known_error": "In our tests on 11 semiconductors with no atom heavier than tellurium, r²SCAN's split-off energies were typically 5% under the measured ones (in Carrier and Wei, arXiv:cond-mat/0403409), while its gaps are usually too narrow, and its spin splittings have had only one test against measurement (Sakano et al., arXiv:1205.3005)."}, "notes": ["The bands, and so the gap, were made self-consistent with spin–orbit coupling, with no atom moved.", "Coordinates of k are in the reciprocal axes of the conventional cell.", "The remaining notes are on the crystal's structure and ground state.", "In an intermetallic compound, boride, carbide or silicide of a transition metal, the gap in r²SCAN can be too wide as well as too narrow."], "values": {"r²SCAN_gap_without_the_coupling_eV": 0.79, "r²SCAN_gap_with_the_coupling_eV": 0.77, "valence_top_at": "near k = (0.48, 0.5, −0.48)", "conduction_bottom_at": "zone-boundary point k = (0, 0.5, 0)", "valence_spin_splitting_meV": 5, "valence_spin_splitting_coefficient_α_eV_Å": 0.19, "conduction_spin_splitting_meV": 0, "conduction_spin_splitting_coefficient_α_eV_Å": "under 0.05"}, "structure": {"cell": {"a": 10.559, "b": 4.308, "c": 10.571, "beta": 109.48}, "sites": [["Nb", "1a", 0, 0, 0], ["Nb", "1a", 0.2442, 0, 0.752], ["Nb", "1a", 0.4945, 0, 0.4897], ["Nb", "1a", 0.7496, 0, 0.2473], ["Nb", "1b", 0.1217, 0.5, 0.3664], ["Nb", "1b", 0.37, 0.5, 0.1227], ["Nb", "1b", 0.6263, 0.5, 0.8763], ["Nb", "1b", 0.8697, 0.5, 0.6218], ["Ir", "1a", 0.2433, 0, 0.9992], ["Ir", "1a", 0.4975, 0, 0.7479], ["Ir", "1a", 0.7404, 0, 0.4909], ["Ir", "1a", 0.9997, 0, 0.2433], ["Ir", "1b", 0.1199, 0.5, 0.6294], ["Ir", "1b", 0.3699, 0.5, 0.3643], ["Ir", "1b", 0.6293, 0.5, 0.1282], ["Ir", "1b", 0.878, 0.5, 0.8781], ["Sn", "1a", 0.4976, 0, 0.9995], ["Sn", "1a", 0.7478, 0, 0.7469], ["Sn", "1a", 0.9971, 0, 0.4964], ["Sn", "1b", 0.3703, 0.5, 0.6204], ["Ge", "1a", 0.247, 0, 0.2459], ["Ge", "1b", 0.1215, 0.5, 0.8748], ["Ge", "1b", 0.6215, 0.5, 0.37], ["Ge", "1b", 0.8742, 0.5, 0.1228]], "relaxed_in": "r²SCAN", "starting_structure": "a calculated one from the Open Quantum Materials Database"}, "ground_state": {"method": "r²SCAN", "program": "dft", "energy_above_hull_meV_per_atom": 16, "magnetic_order": "none"}, "notes_on_the_results": {"notes": ["Without the coupling, the valence edge at the zone-boundary point k = (0.5, 0.5, −0.5) has three levels within 74 meV. With it, the second pair of levels there lies 59 meV lower than the first, and the third 110 meV lower. The closest fit to one threefold level has a split-off energy of 62 meV. That doesn't count as a value, since without the coupling another level lies only 25 meV beyond them, and may be among those pairs.", "Without the coupling, the conduction edge isn't a threefold level that lies clear of the other bands, so it gets no split-off energy.", "Spins at the valence edge: the band's two branches lie 5.5 meV apart. The edge lies 0.015 Å⁻¹ from the zone-boundary point k = (0.5, 0.5, −0.5), where time reversal makes them meet, and 1.6 meV higher than the band there. Near that point they part by 2αk, with a linear coefficient α of 0.19 eV Å along [2 0 −1] and next to nothing across it. The spins keep mostly to one axis, along [0 1 0]. Their component along it makes up 98% of their squared length, with each direction of k weighted by its splitting squared. But the spin–orbit field that splits the branches keeps less to one axis than the spins do, since they follow it more fully along some axes than along others. The field's share, which is the largest α² over the sum of α² along α's three principal axes, is 94%, and counts as the overall share. Rashba's pattern makes up 64% of the spins' squared length, with the same weights.", "Spins at the conduction edge: the band's two branches lie within 1 meV of each other. Near the zone-boundary point k = (0, 0.5, 0) they have no splitting that is linear in k, or one with a coefficient under 0.05 eV Å. The fit gives about 0.007, which is too small to be resolved here."]}, "run_times": {"this_property": ["r²SCAN+SOC single point with band energies (24 atoms, 40 k-points, with a search for the band edges over many further k-points): 5.8 min on 16 vCPUs (AMD EPYC)."]}}